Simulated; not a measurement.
{"formula": "LuRu", "space_group": "Pm-3m", "property": "optical response and colour of a metal", "method": {"name": "r²SCAN", "program": "dft", "known_error": "In our tests on 21 metals, its reflectance near 633 nm missed the measured one by 4 percentage points in the median, but by 19 to 28 in copper, TiN and AuAl₂, and in an earlier test by 38 in VN."}, "notes": ["The spectrum is that of independent particles, without local fields or spin–orbit coupling. The free electrons' damping isn't calculated, but taken as 0.1 eV. The transitions between bands are smeared by 0.1 eV, and their lifetimes, which would smooth peaks and dips, are left out.", "A reflectance is a flat surface's at normal incidence, and the colour is that of its mirror reflection in daylight. They and ε are means over polarisations. The film is free-standing and has that mean ε, and the sunlight is AM1.5G. The sphere is far smaller than the wavelength, and a value for a range is a mean over photon energy. The dip is the lowest clear local minimum from 390 to 750 nm, and its place is only rough.", "The lowest plasmon is taken as the first energy at which ε₁ rises through zero with an ε₂ under 2, or under 5 if that zero is sharp. The strongest peak of energy loss can lie far higher. Over 8 eV ε₁ often grazes zero, so the plasmon can be many eV wide, and another zero could have counted. Its energy hasn't been tested against measurement."], "structure": {"cell": {"a": 3.312}, "sites": [["Lu", "1a", 0, 0, 0], ["Ru", "1b", 0.5, 0.5, 0.5]], "relaxed_in": "r²SCAN", "starting_structure": "a measured one from the Crystallography Open Database"}, "values": {"unscreened_plasma_energy_of_free_electrons_eV": 7.31, "lowest_plasmon_eV": 12.01, "interband_onset_eV": null, "reflectance_percent": {"450 nm": 36, "550 nm": 41, "633 nm": 37, "650 nm": 38}, "permittivity_at_633_nm": {"ε1": 0.92, "ε2": 8.5}, "dip_in_reflectance": {"wavelength_nm": 390, "reflectance_percent": 34}, "interband_ε2": {"0.5 eV": 19, "0.75 eV": 7.0, "1 eV": 3.1, "1.25 eV": 4.7, "1.5 eV": 5.4, "2 eV": 8.3, "3 eV": 8.7, "5 eV": 16}, "colour_CIELAB": {"L*": 69, "a*": -4, "b*": 4, "C*": 5}, "sunlight_absorbed_by_an_opaque_piece_percent": 39, "daylight_through_a_10_nm_film_percent": 40, "absorption_of_a_small_sphere_in_water_um2_per_um3": {"400 to 700 nm": 20, "700 to 1350 nm": 9.4}, "mean_interband_ε2_from_800_to_2500_nm": 6.8}, "ground_state": {"method": "r²SCAN", "program": "dft", "energy_above_hull_meV_per_atom": 0, "magnetic_order": "none"}, "notes_on_the_results": {"notes": ["The mean ε₁ first rises through zero at 1.90 eV, but with an ε₂ of 8.1 that is too damped to count as a plasmon. The lowest zero that is sharp, or has little loss, is the plasmon at 12.01 eV.", "Up to 8 eV, the mean ε₂ of the transitions between bands has a local peak of 22 at 4.7 eV. It is already over 1 at 0.3 eV, the lowest energy that is looked at, so no onset is given. A clear window, in which it stays under 1 just above the plasmon, is looked for only where the plasmon lies under 5 eV.", "Between 0.5 and 5 eV, a small sphere of it in water absorbs with its most prominent peak at 1.72 eV, where its cross-section for each volume is 26 μm² per μm³ and ε is −3.5 + 7.0i. By 5 eV that cross-section has risen further, to 32. The sphere's plasmon needs ε₁ near −3.5 and a small ε₂."]}, "run_times": {"this_property": ["r²SCAN single point with independent-particle optics (2 atoms, 1,458 k-points, 22 empty bands): 40 s on 4 vCPUs (AMD EPYC)."]}}